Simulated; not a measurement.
{"formula": "Sr5CaAl2O8F2", "space_group": "Fmm2", "property": "point defect", "of": {"defect": "La on Ca's site"}, "method": {"name": "HSE06 supercell at one k-point, with the atoms held where r²SCAN left them after a search in PBEsol, and corrected for its size", "program": "VASP 6.6.1, with our DFT code for the band gap and the permittivities, and pydefect 0.10.1 for the correction"}, "notes": ["Charges from +1 to −1 were calculated, in a supercell of 72 atoms whose images lie 9.5 Å apart. There, at one mean-value k-point, away from Γ, VASP relaxed eleven defect structures with PBEsol, and then, with r²SCAN, the best at each charge that the defect held. A relaxation stops, often at its first step in the second functional, once it is predicted to gain under 4 meV more in the first or 8 meV in the second, and that gain is counted. One that runs out of steps may have up to 50 meV left. The size correction (after Kumagai and Oba) uses a static permittivity of 16.1 to 17.1 by axis.", "Where La has a partly filled d or f shell, its levels are less sure, since its structures and spins come from semilocal functionals, and a hybrid too can misplace such a shell.", "Only the nearest neighbours are listed, so longer bonds may be left out.", "The remaining notes are on the crystal's structure and ground state.", "The gap in r²SCAN is typically 20 to 30% too narrow, by our tests."], "caution": "Some of these results are doubtful; see the notes after them.", "values": {"host_band_gap_eV": 5.99, "stable_charges": null, "transition_levels": [{"charges": "+1/0", "above_valence_band_eV": null, "below_conduction_band_eV": null}]}, "structure": {"cell": {"a": 9.514, "b": 11.077, "c": 9.41}, "sites": [["Sr", "4a", 0, 0, 0], ["Sr", "8b", 0.25, 0.25, 0.0903], ["Sr", "8d", 0.1678, 0, 0.3359], ["Ca", "4a", 0, 0, 0.6623], ["Al", "8c", 0, 0.2497, 0.3366], ["O", "8c", 0, 0.1471, 0.4831], ["O", "8c", 0, 0.1466, 0.1934], ["O", "16e", 0.1418, 0.1473, 0.8327], ["F", "8d", 0.2441, 0, 0.5872]], "relaxed_in": "r²SCAN", "starting_structure": "a calculated one from the Materials Project"}, "ground_state": {"method": "r²SCAN", "program": "our DFT code", "energy_above_hull_meV_per_atom": 9, "magnetic_order": "none"}, "notes_on_the_results": {"notes": ["VASP then ran HSE06 on two of the defect's structures and on the perfect cell, with the atoms held. Those are the states that were stable in r²SCAN or might become so, with any other spin that lay lowest in PBEsol but that neither of the two could hold, and the hybrid hasn't tested any other charge. The valence-band top is the perfect cell's highest level, moved by r²SCAN's step from its k-point to the true top, and the gap of 6.0 eV is HSE06's by our DFT code.", "The study in r²SCAN has these doubts. At a charge of 0 the electron settles on La, whose empty 4f levels r²SCAN puts too low, so that charge's energy and levels aren't settled. The hybrid ran only on its structures, so a level beside a charge of 0 isn't settled here either.", "As the Fermi level rises through the gap, the defect's charge seems to go from +1 to 0. (+1/0) isn't settled: at a charge of 0, the study in r²SCAN, with self-interaction taken out, traps its electron, and the hybrid binds it less than that study does, and by under 0.6 eV if at all, on a structure from that study. It isn't known whether the defect can turn negative.", "Counting from the valence-band top, the study from r²SCAN's energies, in the same gap, has (+1/0) at 4.28 eV. That study's energy at a charge of 0 isn't plain r²SCAN's, whose self-interaction tends to spread a carrier. The trapped electron's energy is taken from its orbital, as calculated in the same structure without that carrier. Not all of that study's levels are settled.", "At a charge of +1, it has 6 O at 2.37 to 2.59 Å and 2 F at 2.49 Å, where Ca had 6 O at 2.35 to 2.66 Å and 2 F at 2.43 Å.", "With self-interaction taken out, the study in r²SCAN traps an electron 1.71 eV from the conduction-band bottom, at a charge of 0. Methods can differ by half an eV or more on such a carrier, even on one structure.", "These further numbers aren't settled. A state at a charge of 0 isn't counted, since a carrier is bound less than in r²SCAN with its self-interaction taken out. If it is counted, then by HSE06's own states, at +1 and 0, (+1/0) lies 0.43 eV below the conduction-band bottom.", "No starting structure put a second electron into the first one's distortion, so a state with two may lie lower than any here, which would deepen its level or add one.", "HSE06 often makes so wide a gap too narrow, by a few tenths of an eV or, in the widest, by over 2 eV, so levels may lie further from one edge or both than is given, and one just inside the true gap may be missed."], "on_the_method": {"known_error": "Twenty donors' levels were 0.13 eV from measured ones on average, but the eight deeper than 0.1 eV were 0.3 off and the worst 1.2."}}, "run_times": {"this_property": ["Our DFT code, r²SCAN single point (18 atoms, 36 k-points): 14 s on 4 vCPUs (Intel Xeon).", "Our DFT code, HSE06 single point with band energies (18 atoms, 3×3×3 k-mesh, bands at 2 k-points): 69 s on 16 vCPUs (Intel Xeon).", "Our DFT code, r²SCAN single point with band energies (18 atoms, 75 k-points, bands at 4 k-points): 16 s on 4 vCPUs (Intel Xeon).", "Our DFT code, r²SCAN DFPT Γ-point phonons, permittivity and Born charges with their ground state (18 atoms, 36 k-points, further k-points of its own for the field's response): 35 s on 16 vCPUs (AMD EPYC).", "pydefect, finite-size charge corrections, 17 runs: 2 to 7 s each on 4 vCPUs (AMD EPYC), summing to 51 s.", "Its runs, timed or not, include those on the perfect crystal, and the semilocal search for the defect's structures."]}}